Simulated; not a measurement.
{"formula": "CaMgF4", "space_group": "P4/nbm", "property": "band gap", "method": {"name": "HSE06, without phonons or spin–orbit coupling, but for the values that name the coupling", "program": "dft"}, "caution": "The crystal's structure or ground state is in some doubt; see the notes after the results.", "structure": {"origin_choice": 2, "cell": {"a": 5.349, "c": 5.132}, "sites": [["Ca", "2a", 0.25, 0.25, 0], ["Mg", "2d", 0.75, 0.25, 0.5], ["F", "8m", 0.0581, 0.9419, 0.2551]], "relaxed_in": "r²SCAN", "starting_structure": "a calculated one from the Alexandria database"}, "values": {"band_gap_eV": 9.33, "gap_type": "direct", "valence_top_at": "Γ", "conduction_bottom_at": "Γ", "least_direct_gap_eV": 9.33, "band_gap_with_spin_orbit_eV": 9.32}, "ground_state": {"method": "r²SCAN", "program": "dft", "energy_above_hull_meV_per_atom": 55, "band_gap_eV": 7.93, "magnetic_order": "none"}, "notes_on_the_results": {"notes": ["The gap with spin–orbit coupling is HSE06's, less the 0.01 eV that the coupling takes from the gap in r²SCAN on this structure.", "The remaining notes are on the crystal's structure and ground state.", "Another structure of this formula, one from Alexandria in space group C2/c, lies 18 meV per atom below the crystal."], "on_the_method": {"known_error": "In our tests on 19 halides to which it gave over 6 eV, HSE06 was 2 eV narrower than the measured gap on average."}}, "run_times": {"this_property": ["HSE06 single point with band energies (12 atoms, 36 k-points, bands at 4 k-points): 7 s on 16 vCPUs (AMD EPYC).", "r²SCAN+SOC single point with band energies (12 atoms, 54 k-points, with a search for the band edges over many further k-points): 11 s on 16 vCPUs (AMD EPYC).", "Together these used 4.8 vCPU-minutes.", "Of these, the runs added for a study of the band edges with spin–orbit coupling (methods run: r²SCAN+SOC) used 2.9 vCPU-minutes.", "A calculation may also rest on runs that weren't added for it."]}}